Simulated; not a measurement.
{"formula": "C5H11Cl2O3V", "space_group": "P-1", "property": "electric field gradients and quadrupole couplings", "method": {"name": "r²SCAN+rVV10", "program": "dft", "known_error": "In our tests on 74 crystals, 83 quadrupole couplings of various elements lay typically 10% from the measured ones, and within 25% four times in five, though small ones can be far off."}, "notes": ["The gradients are for atoms at rest. Vzz is the tensor's principal value of largest size. A coupling is the size of eQVzz/h, for the isotope's tabulated quadrupole moment Q (Stone, IAEA, INDC(NDS)-0833, 2021). A site's number counts its element's sites in the structure's order.", "Our tests had no ²H. Where water or a CH₃, NH₃ or NH₄ group turns, a measured coupling is an average, and can be far smaller.", "The remaining notes are on the crystal's structure and ground state.", "In a crystal of molecules, the gap in r²SCAN+rVV10 was typically 35 to 45% narrower than by G₀W₀ in our tests."], "caution": "Some of these results are doubtful; see the notes after them.", "structure": {"cell": {"a": 6.989, "b": 7.36, "c": 9.348, "alpha": 71.86, "beta": 81.4, "gamma": 76.87}, "sites": [["V", "2i", 0.1842, 0.0282, 0.3261], ["H", "2i", 0.0442, 0.6022, 0.1959], ["H", "2i", 0.1071, 0.571, 0.3814], ["H", "2i", 0.196, 0.9177, -0.001], ["H", "2i", 0.2455, 0.2656, 0.6002], ["H", "2i", 0.2648, 0.191, 0.7997], ["H", "2i", 0.303, 0.6849, 0.9771], ["H", "2i", 0.2996, 0.0135, 0.6996], ["H", "2i", 0.3899, 0.4522, 0.8074], ["H", "2i", 0.4573, 0.8414, 0.9867], ["H", "2i", 0.4297, 0.4064, 0.2085], ["H", "2i", 0.4703, 0.469, 0.3677], ["C", "2i", 0.1049, 0.6674, 0.2651], ["C", "2i", 0.2188, 0.1554, 0.7068], ["C", "2i", 0.3172, 0.7942, 0.0294], ["C", "2i", 0.3098, 0.7042, 0.1998], ["C", "2i", 0.4651, 0.5209, 0.2453], ["O", "2i", 0.0134, 0.1469, 0.7353], ["O", "2i", 0.3312, 0.117, 0.3835], ["O", "2i", 0.35, 0.8447, 0.2644], ["Cl", "2i", 0.1244, 0.2551, 0.1045], ["Cl", "2i", 0.1245, 0.8016, 0.5764]], "relaxed_in": "r²SCAN+rVV10", "starting_structure": "a measured one from the Crystallography Open Database"}, "values": {"sites": {"V": {"Vzz_1e21_V_per_m2": 6.36, "asymmetry": 0.83, "isotope": "51V", "quadrupole_coupling_size_MHz": 8.0, "highest_NQR_line_MHz": 1.59}, "H1": {"Vzz_1e21_V_per_m2": 2.61, "asymmetry": 0.07, "isotope": "2H", "quadrupole_coupling_size_MHz": 0.18, "highest_NQR_line_MHz": 0.138}, "H2": {"Vzz_1e21_V_per_m2": 2.61, "asymmetry": 0.08, "isotope": "2H", "quadrupole_coupling_size_MHz": 0.181, "highest_NQR_line_MHz": 0.139}, "H3": {"Vzz_1e21_V_per_m2": 2.8, "asymmetry": 0.04, "isotope": "2H", "quadrupole_coupling_size_MHz": 0.193, "highest_NQR_line_MHz": 0.147}, "H4": {"Vzz_1e21_V_per_m2": 2.71, "asymmetry": 0.1, "isotope": "2H", "quadrupole_coupling_size_MHz": 0.187, "highest_NQR_line_MHz": 0.145}, "H5": {"Vzz_1e21_V_per_m2": 2.73, "asymmetry": 0.08, "isotope": "2H", "quadrupole_coupling_size_MHz": 0.189, "highest_NQR_line_MHz": 0.145}, "H6": {"Vzz_1e21_V_per_m2": 2.79, "asymmetry": 0.04, "isotope": "2H", "quadrupole_coupling_size_MHz": 0.193, "highest_NQR_line_MHz": 0.146}, "H7": {"Vzz_1e21_V_per_m2": 2.76, "asymmetry": 0.09, "isotope": "2H", "quadrupole_coupling_size_MHz": 0.191, "highest_NQR_line_MHz": 0.147}, "H8": {"Vzz_1e21_V_per_m2": 2.8, "asymmetry": 0.03, "isotope": "2H", "quadrupole_coupling_size_MHz": 0.194, "highest_NQR_line_MHz": 0.147}, "H9": {"Vzz_1e21_V_per_m2": 2.77, "asymmetry": 0.03, "isotope": "2H", "quadrupole_coupling_size_MHz": 0.192, "highest_NQR_line_MHz": 0.145}, "H10": {"Vzz_1e21_V_per_m2": 2.77, "asymmetry": 0.03, "isotope": "2H", "quadrupole_coupling_size_MHz": 0.192, "highest_NQR_line_MHz": 0.145}, "H11": {"Vzz_1e21_V_per_m2": 2.81, "asymmetry": 0.04, "isotope": "2H", "quadrupole_coupling_size_MHz": 0.194, "highest_NQR_line_MHz": 0.147}, "C1": {"Vzz_1e21_V_per_m2": 4.23, "asymmetry": 0.19}, "C2": {"Vzz_1e21_V_per_m2": 4.89, "asymmetry": 0.09}, "C3": {"Vzz_1e21_V_per_m2": 1.03, "asymmetry": 0.27}, "C4": {"Vzz_1e21_V_per_m2": 4.51, "asymmetry": 0.1}, "C5": {"Vzz_1e21_V_per_m2": 0.84, "asymmetry": 0.17}, "O1": {"Vzz_1e21_V_per_m2": -18.8, "asymmetry": 0.73, "isotope": "17O", "quadrupole_coupling_size_MHz": 11.6, "highest_NQR_line_MHz": 3.21}, "O2": {"Vzz_1e21_V_per_m2": -3.25, "asymmetry": 0.97, "isotope": "17O", "quadrupole_coupling_size_MHz": 2.01, "highest_NQR_line_MHz": 0.535}, "O3": {"Vzz_1e21_V_per_m2": 10.8, "asymmetry": 0.63, "isotope": "17O", "quadrupole_coupling_size_MHz": 6.7, "highest_NQR_line_MHz": 1.89}, "Cl1": {"Vzz_1e21_V_per_m2": 13.0, "asymmetry": 0.36, "Vzz_axis": "towards a neighbouring V", "isotope": "35Cl", "quadrupole_coupling_size_MHz": 25.7, "highest_NQR_line_MHz": 13.1}, "Cl2": {"Vzz_1e21_V_per_m2": -12.2, "asymmetry": 0.51, "Vzz_axis": "at 86° to its shortest bond (to V)", "isotope": "35Cl", "quadrupole_coupling_size_MHz": 24.0, "highest_NQR_line_MHz": 12.5}}}, "ground_state": {"method": "r²SCAN+rVV10", "program": "dft", "energy_above_hull_meV_per_atom": 144, "magnetic_order": "none"}, "notes_on_the_results": {"notes": ["By Löwdin's projections, Cl1's p orbital along the axis of Vzz holds 1.66 electrons, and the two across it 1.89 each on average; Cl2's p orbital along the axis of Vzz holds 1.94 electrons, and the two across it 1.75 each on average. These counts move charge from anions to cations, so they compare only between sites with like neighbours, and to about 0.03 electron. In our tests such counts followed large changes of a gradient, but not always those of about 10%.", "Where the asymmetry is near 1, Vzz's sign and axis say little.", "The remaining notes are on the crystal's structure and ground state.", "The crystal's relaxation moved far from the starting structure.", "Its volume ends 6% smaller and its cell's c ends 9% shorter than in the measured structure from which it began. The calculation leaves out thermal and zero-point expansion."]}, "run_times": {"this_property": ["r²SCAN+rVV10 single point with electric field gradients (44 atoms, 100 k-points): 27 s on 16 vCPUs (Intel Xeon).", "r²SCAN+rVV10 single point (44 atoms, 100 k-points): 42 s on 16 vCPUs (Intel Xeon).", "Together these used 18 vCPU-minutes."]}}